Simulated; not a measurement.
{"formula": "SrMoO4", "space_group": "I4_1/a", "property": "the optical frequencies, with the atoms that move in each", "method": {"name": "lattice dynamics at Γ, starting from the crystal as relaxed in r²SCAN+rVV10", "program": "our DFT code", "run_in": "r²SCAN+rVV10", "as_run": ["Our DFT code calculated the vibrations at Γ from displacements in r²SCAN+rVV10, for the relaxed crystal."], "in_general": "The harmonic frequencies at the zone centre of the primitive cell are calculated in the ground state's own method and magnetic order, for a metal or an insulator. They leave out the longitudinal shift, anharmonicity and the rest of the zone, so they can't show that a crystal is stable. Against 15 or more crystals' measurements, r²SCAN's and HSE06's highest frequency was typically 2 or 3% off, more if soft. Our DFT code gives the force constants, or VASP the forces on displaced atoms, from which our own scripts take them. The scripts impose the crystal's symmetry and the acoustic sum rule, and find the modes."}, "notes": ["Our DFT code calculated the vibrations at Γ from displacements in r²SCAN+rVV10, for the relaxed crystal."], "values": {"lowest_optical_vibration_at_Γ_in_cm⁻¹": 96, "highest_vibration_at_Γ_without_the_longitudinal_shift_in_cm⁻¹": 905}, "structure": {"origin_choice": 2, "cell": {"a": 5.385, "c": 11.894}, "sites": [["Sr", "4a", 0, 0.25, 0.125], ["Mo", "4b", 0, 0.25, 0.625], ["O", "16f", 0.1404, 0.0138, 0.7072]], "relaxed_in": "r²SCAN+rVV10", "starting_structure": "a measured one from the Crystallography Open Database"}, "notes_on_the_results": {"notes": ["Optical vibrations at Γ in cm⁻¹, each with the element that has the largest share of its kinetic energy: 96 (64% Mo), 117 (×2, 58% Sr), 130 (×2, 80% O), 148 (×2, 38% Mo), 161 (62% Sr), 172 (85% Sr), 173 (×2, 45% Sr), 194 (100% O), 238 (100% O), 247 (×2, 86% O), 262 (87% O), 322 (×2, 86% O), 329 (100% O), 335 (99% O), 373 (94% O), 387 (×2, 92% O), 407 (100% O), 408 (96% O), 797 (82% O), 804 (×2, 79% O), 813 (×2, 78% O), 851 (78% O), 904 (100% O), 905 (100% O). In a polar crystal these are the transverse frequencies.", "Each element's frequency in cm⁻¹, if one of its atoms moved in every primitive cell, all in step, with the other atoms held, as a root mean square over sites and directions: Sr 142, Mo 401 and O 510. The root mean square of all the frequencies at Γ, with the three acoustic ones as zero, is 451 cm⁻¹."]}, "run_times": {"this_calculation": ["Our DFT code, r²SCAN+rVV10 finite-difference Γ-point phonons with their ground state (12 atoms, 75 k-points): 2.5 min on 16 vCPUs (AMD EPYC)."]}}